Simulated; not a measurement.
{"formula": "Sc3MgRh4", "space_group": "R-3m", "property": "optical response and colour of a metal", "method": {"name": "r²SCAN", "program": "dft", "known_error": "In our tests on 21 metals, its reflectance near 633 nm missed the measured one by 4 percentage points in the median, but by 19 to 28 in copper, TiN and AuAl₂, and in an earlier test by 38 in VN."}, "notes": ["The spectrum is that of independent particles, without local fields or spin–orbit coupling. The free electrons' damping isn't calculated, but taken as 0.1 eV. The transitions between bands are smeared by 0.1 eV, and their lifetimes, which would smooth peaks and dips, are left out.", "A reflectance is a flat surface's at normal incidence, and the colour is that of its mirror reflection in daylight. They and ε are means over polarisations. The film is free-standing and has that mean ε, and the sunlight is AM1.5G. The sphere is far smaller than the wavelength, and a value for a range is a mean over photon energy. The dip is the lowest clear local minimum from 390 to 750 nm, and its place is only rough.", "The lowest plasmon is taken as the first energy at which ε₁ rises through zero with an ε₂ under 2, or under 5 if that zero is sharp. The strongest peak of energy loss can lie far higher. Over 8 eV ε₁ often grazes zero, so the plasmon can be many eV wide, and another zero could have counted. Its energy hasn't been tested against measurement."], "structure": {"cell": {"a": 4.5, "c": 21.981}, "sites": [["Sc", "3a", 0, 0, 0], ["Sc", "6c", 0, 0, 0.2464], ["Mg", "3b", 0, 0, 0.5], ["Rh", "6c", 0, 0, 0.1237], ["Rh", "6c", 0, 0, 0.3744]], "relaxed_in": "r²SCAN", "starting_structure": "a calculated one from the Alexandria database"}, "values": {"unscreened_plasma_energy_of_free_electrons_eV": 4.99, "polarisation_of_plasmon_and_onset": "none, as they are those of the mean ε", "lowest_plasmon_eV": 10.47, "interband_onset_eV": null, "reflectance_percent": {"450 nm": 34, "550 nm": 49, "633 nm": 59, "650 nm": 60}, "permittivity_at_633_nm": {"ε1": -6.3, "ε2": 12}, "dip_in_reflectance": {"wavelength_nm": 440, "reflectance_percent": 33}, "interband_ε2": {"0.5 eV": 39, "0.75 eV": 51, "1 eV": 51, "1.25 eV": 32, "1.5 eV": 20, "2 eV": 11, "3 eV": 8.4, "5 eV": 13}, "plasmonic_quality_−ε1/ε2_at_633_nm": 0.53, "colour_CIELAB": {"L*": 75, "a*": 4, "b*": 17, "C*": 17}, "sunlight_absorbed_by_an_opaque_piece_percent": 40, "daylight_through_a_10_nm_film_percent": 40, "width_of_hyperbolic_range_eV": 0.0, "absorption_of_a_small_sphere_in_water_um2_per_um3": {"400 to 700 nm": 22, "700 to 1350 nm": 4.8}, "mean_interband_ε2_from_800_to_2500_nm": 40}, "ground_state": {"method": "r²SCAN", "program": "dft", "energy_above_hull_meV_per_atom": 0, "magnetic_order": "none"}, "notes_on_the_results": {"notes": ["The mean ε₁ first rises through zero at 2.50 eV, but with an ε₂ of 8.3 that is too damped to count as a plasmon. The lowest zero that is sharp, or has little loss, is the plasmon at 10.47 eV.", "Up to 8 eV, the mean ε₂ of the transitions between bands has local peaks of 55 at 0.9 eV and 19 at 4.5 eV. It is already over 1 at 0.3 eV, the lowest energy that is looked at, so no onset is given. A clear window, in which it stays under 1 just above the plasmon, is looked for only where the plasmon lies under 5 eV.", "At 633 nm, depending on the polarisation, it reflects 59% across c and 57% along c, a contrast of 2 points.", "Between 0.5 and 5 eV, a small sphere of it in water absorbs with its most prominent peak at 2.41 eV, where its cross-section for each volume is 28 μm² per μm³ and ε is −0.82 + 8.1i for the polarisation that absorbs most. By 5 eV that cross-section has risen further, to 39. The sphere's plasmon needs ε₁ near −3.5 and a small ε₂."]}, "run_times": {"this_property": ["r²SCAN single point with independent-particle optics (8 atoms, 500 k-points, 130 bands, k·p interpolation between the k-points): 66 s on 4 vCPUs (AMD EPYC)."]}}